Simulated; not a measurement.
{"material": "amorphous Ti₀.₈Al₀.₂O₁.₉ on GaN", "family": "amorphous insulators on GaN and silicon carbide", "design": {"channel": "GaN", "host": "Ti", "guest": "Al", "share": 0.2, "nitrogen": 0}, "what": "one periodic stack of amorphous Ti₀.₈Al₀.₂O₁.₉ and GaN(0001), with two interfaces", "formula": "Al8Ga120Ti32H18N120O85", "method": "Quenched from the melt with the learned potential PET-MAD, and partly relaxed in r²SCAN with the channel's inner planes held. The barriers use this stack's line-up, HSE06 edges for the channel, and dielectric-dependent PBE0 edges for the vibrating glass. The channel is two mirrored halves, whose backs are capped with hydrogen and face each other across a gap.", "check_against_measurements": {"summary": "Barriers for holes were compared with 18 photoemission values from three groups, mostly of simple oxides on GaN. A change of insulator within one group's values was 0.63 eV off, against 1.03 eV for predicting no change, but among the metal oxides alone it was hardly better than predicting no change. Barriers for electrons failed the same check (1.6 eV off, no better than no change), and oxynitrides, the interface's own dipole and the other properties are unchecked.", "properties": {"barrier for holes": {"bar": "missed, with an error in a change of 0.63 eV, where 0.5 was allowed and predicting no change gives 1.03", "least_change_taken_as_resolved": "0.65 eV"}}, "failed": {"barrier for electrons": "an error in a change of 1.63 eV, against a bar of 0.50 and 1.60 for predicting no change"}}, "known_limit": "Against 12 measured cases on GaN and SiC, ten of this method's conduction edges were within about 0.8 eV, as often high as low. MgO's was about 3 eV too low, and that of an oxide of Al and Ti 1.5 eV too high. So a change in the barrier for electrons between insulators was no better than predicting none.", "caveats": ["By our own rule, a cell is partly crystallised if its cations' strongest Bragg peak is over half a perfect crystal's. Glassy ones have 0.15 to 0.4 of it, and some lie between.", "The hybrid's gaps of these glasses can miss those of real films by about 2 eV either way. Silica's is 9.9 eV against a measured 8.9 (Afanas'ev and Stesmans, 2000), and MgO's barriers on GaN are 2.3 eV for holes and 0.1 for electrons, against a measured 1.2 and 2.8 (Supardan and colleagues, 2019)."], "why_null": "On GaN, this method put the conduction edge about 3 eV too low for MgO, and 1.5 eV too high for an oxide of Al and Ti, so it gives no barrier for electrons for insulators like those.", "against_photoemission": "This very pair wasn't compared. In the check's TiO₂ on GaN, the insulator's conduction edge over the channel's valence edge is 0.53 eV above one group's measured value, and the barrier for holes is 0.34 eV above one group's measured value. This design may miss by another amount.", "quench_ps": 13.8, "partly_crystallised": false, "strongest_bragg_peak_of_the_cations": 0.271, "barriers_ev": {"electrons": null, "holes": 0.254}, "r2scan_gap_at_one_k_point_ev": 2.325, "largest_force_left_ev_angstrom": 0.086, "structure_from_learned_potential": {"lattice_angstrom": [[9.567, 5.524, 0.0], [-9.567, 5.524, 0.0], [0.0, 0.0, 46.455]], "sites_fractional": [["Ga", 0.9921, 0.4969, 0.6072], ["Ga", 0.1672, 0.8293, 0.604], ["Ga", 0.9938, 0.9966, 0.6036], ["Ga", 0.1712, 0.3323, 0.6049], ["Ga", 0.33, 0.6647, 0.5967], ["Ga", 0.3292, 0.1601, 0.6018], ["Ga", 0.499, 0.5014, 0.6057], ["Ga", 0.6674, 0.8305, 0.6029], ["Ga", 0.5, 0.0001, 0.6005], ["Ga", 0.6645, 0.3297, 0.6039], ["Ga", 0.8281, 0.6607, 0.6058], ["Ga", 0.8305, 0.162, 0.6034], ["N", 0.1609, 0.6601, 0.59], ["N", 0.3305, 0.9953, 0.5882], ["N", 0.1629, 0.1625, 0.5894], ["N", 0.3332, 0.4994, 0.5897], ["N", 0.4995, 0.8306, 0.5898], ["N", 0.4962, 0.332, 0.5915], ["N", 0.6658, 0.6632, 0.5899], ["N", 0.8305, 0.9972, 0.5888], ["N", 0.6673, 0.1661, 0.5885], ["N", 0.8289, 0.4974, 0.5903], ["N", 0.9978, 0.8286, 0.5922], ["N", 0.0014, 0.333, 0.5928], ["Ga", 0.1638, 0.6655, 0.5475], ["Ga", 0.3325, 0.9994, 0.5471], ["Ga", 0.1657, 0.1659, 0.5478], ["Ga", 0.3336, 0.498, 0.5473], ["Ga", 0.5017, 0.8342, 0.5469], ["Ga", 0.5001, 0.3336, 0.5486], ["Ga", 0.6671, 0.6657, 0.5483], ["Ga", 0.8334, 0.0001, 0.5475], ["Ga", 0.6677, 0.1677, 0.5473], ["Ga", 0.8329, 0.5, 0.5486], ["Ga", 0.9991, 0.8325, 0.5489], ["Ga", 0.0004, 0.3339, 0.5493], ["N", 0.0, 0.5, 0.5343], ["N", 0.1667, 0.8333, 0.5343], ["N", 0.0, 0.0, 0.5343], ["N", 0.1667, 0.3333, 0.5343], ["N", 0.3333, 0.6667, 0.5343], ["N", 0.3333, 0.1667, 0.5343], ["N", 0.5, 0.5, 0.5343], ["N", 0.6667, 0.8333, 0.5343], ["N", 0.5, 0.0, 0.5343], ["N", 0.6667, 0.3333, 0.5343], ["N", 0.8333, 0.6667, 0.5343], ["N", 0.8333, 0.1667, 0.5343], ["Ga", 0.0, 0.5, 0.4922], ["Ga", 0.1667, 0.8333, 0.4922], ["Ga", 0.0, 0.0, 0.4922], ["Ga", 0.1667, 0.3333, 0.4922], ["Ga", 0.3333, 0.6667, 0.4922], ["Ga", 0.3333, 0.1667, 0.4922], ["Ga", 0.5, 0.5, 0.4922], ["Ga", 0.6667, 0.8333, 0.4922], ["Ga", 0.5, 0.0, 0.4922], ["Ga", 0.6667, 0.3333, 0.4922], ["Ga", 0.8333, 0.6667, 0.4922], ["Ga", 0.8333, 0.1667, 0.4922], ["N", 0.1667, 0.6667, 0.4784], ["N", 0.3333, 1.0, 0.4784], ["N", 0.1667, 0.1667, 0.4784], ["N", 0.3333, 0.5, 0.4784], ["N", 0.5, 0.8333, 0.4784], ["N", 0.5, 0.3333, 0.4784], ["N", 0.6667, 0.6667, 0.4784], ["N", 0.8333, 1.0, 0.4784], ["N", 0.6667, 0.1667, 0.4784], ["N", 0.8333, 0.5, 0.4784], ["N", 0.0, 0.8333, 0.4784], ["N", 1.0, 0.3333, 0.4784], ["Ga", 0.1667, 0.6667, 0.4363], ["Ga", 0.3333, 1.0, 0.4363], ["Ga", 0.1667, 0.1667, 0.4363], ["Ga", 0.3333, 0.5, 0.4363], ["Ga", 0.5, 0.8333, 0.4363], ["Ga", 0.5, 0.3333, 0.4363], ["Ga", 0.6667, 0.6667, 0.4363], ["Ga", 0.8333, 1.0, 0.4363], ["Ga", 0.6667, 0.1667, 0.4363], ["Ga", 0.8333, 0.5, 0.4363], ["Ga", 0.0, 0.8333, 0.4363], ["Ga", 1.0, 0.3333, 0.4363], ["N", 0.0, 0.5, 0.4225], ["N", 0.1667, 0.8333, 0.4225], ["N", 0.0, 0.0, 0.4225], ["N", 0.1667, 0.3333, 0.4225], ["N", 0.3333, 0.6667, 0.4225], ["N", 0.3333, 0.1667, 0.4225], ["N", 0.5, 0.5, 0.4225], ["N", 0.6667, 0.8333, 0.4225], ["N", 0.5, 0.0, 0.4225], ["N", 0.6667, 0.3333, 0.4225], ["N", 0.8333, 0.6667, 0.4225], ["N", 0.8333, 0.1667, 0.4225], ["Ga", 0.0, 0.5, 0.3803], ["Ga", 0.1667, 0.8333, 0.3803], ["Ga", 0.0, 0.0, 0.3803], ["Ga", 0.1667, 0.3333, 0.3803], ["Ga", 0.3333, 0.6667, 0.3803], ["Ga", 0.3333, 0.1667, 0.3803], ["Ga", 0.5, 0.5, 0.3803], ["Ga", 0.6667, 0.8333, 0.3803], ["Ga", 0.5, 0.0, 0.3803], ["Ga", 0.6667, 0.3333, 0.3803], ["Ga", 0.8333, 0.6667, 0.3803], ["Ga", 0.8333, 0.1667, 0.3803], ["N", 0.1667, 0.6667, 0.3666], ["N", 0.3333, 1.0, 0.3666], ["N", 0.1667, 0.1667, 0.3666], ["N", 0.3333, 0.5, 0.3666], ["N", 0.5, 0.8333, 0.3666], ["N", 0.5, 0.3333, 0.3666], ["N", 0.6667, 0.6667, 0.3666], ["N", 0.8333, 1.0, 0.3666], ["N", 0.6667, 0.1667, 0.3666], ["N", 0.8333, 0.5, 0.3666], ["N", 0.0, 0.8333, 0.3666], ["N", 1.0, 0.3333, 0.3666], ["H", 0.3333, 1.0, 0.3446], ["H", 0.1667, 0.1667, 0.3446], ["H", 0.3333, 0.5, 0.3446], ["H", 0.5, 0.8333, 0.3446], ["H", 0.6667, 0.6667, 0.3446], ["H", 0.6667, 0.1667, 0.3446], ["H", 0.8333, 0.5, 0.3446], ["H", 0.0, 0.8333, 0.3446], ["H", 1.0, 0.3333, 0.3446], ["Ga", 0.9933, 0.4987, 0.0012], ["Ga", 0.1625, 0.8341, 0.0005], ["Ga", 0.9941, 0.9977, 0.9981], ["Ga", 0.1644, 0.3332, 0.0069], ["Ga", 0.335, 0.6734, 0.9991], ["Ga", 0.3287, 0.1618, 0.9998], ["Ga", 0.5043, 0.5011, 0.0005], ["Ga", 0.6655, 0.837, 0.0004], ["Ga", 0.4961, 0.9988, 0.9998], ["Ga", 0.6624, 0.3294, 0.9996], ["Ga", 0.8312, 0.6672, 0.0013], ["Ga", 0.828, 0.1624, 0.9972], ["N", 0.1638, 0.6648, 0.0131], ["N", 0.3292, 0.9979, 0.0148], ["N", 0.1626, 0.1649, 0.0135], ["N", 0.3335, 0.5025, 0.0124], ["N", 0.4988, 0.8349, 0.0147], ["N", 0.4953, 0.3297, 0.0135], ["N", 0.6658, 0.6702, 0.0144], ["N", 0.8339, 0.0028, 0.0137], ["N", 0.6655, 0.1639, 0.0136], ["N", 0.8262, 0.497, 0.0147], ["N", 0.9985, 0.8368, 0.0144], ["N", 0.9957, 0.3307, 0.0135], ["Ga", 0.1667, 0.6669, 0.0555], ["Ga", 0.3332, 0.9995, 0.0561], ["Ga", 0.166, 0.1641, 0.0563], ["Ga", 0.3354, 0.5024, 0.0562], ["Ga", 0.5005, 0.8344, 0.056], ["Ga", 0.4998, 0.3324, 0.0556], ["Ga", 0.6673, 0.668, 0.056], ["Ga", 0.8338, 0.0008, 0.0554], ["Ga", 0.6667, 0.1659, 0.0554], ["Ga", 0.8316, 0.4994, 0.0562], ["Ga", 0.0002, 0.8343, 0.0559], ["Ga", 0.9971, 0.3322, 0.0563], ["N", 0.0, 0.5, 0.0697], ["N", 0.1667, 0.8333, 0.0697], ["N", 0.0, 0.0, 0.0697], ["N", 0.1667, 0.3333, 0.0697], ["N", 0.3333, 0.6667, 0.0697], ["N", 0.3333, 0.1667, 0.0697], ["N", 0.5, 0.5, 0.0697], ["N", 0.6667, 0.8333, 0.0697], ["N", 0.5, 0.0, 0.0697], ["N", 0.6667, 0.3333, 0.0697], ["N", 0.8333, 0.6667, 0.0697], ["N", 0.8333, 0.1667, 0.0697], ["Ga", 0.0, 0.5, 0.1118], ["Ga", 0.1667, 0.8333, 0.1118], ["Ga", 0.0, 0.0, 0.1118], ["Ga", 0.1667, 0.3333, 0.1118], ["Ga", 0.3333, 0.6667, 0.1118], ["Ga", 0.3333, 0.1667, 0.1118], ["Ga", 0.5, 0.5, 0.1118], ["Ga", 0.6667, 0.8333, 0.1118], ["Ga", 0.5, 0.0, 0.1118], ["Ga", 0.6667, 0.3333, 0.1118], ["Ga", 0.8333, 0.6667, 0.1118], ["Ga", 0.8333, 0.1667, 0.1118], ["N", 0.1667, 0.6667, 0.1256], ["N", 0.3333, 1.0, 0.1256], ["N", 0.1667, 0.1667, 0.1256], ["N", 0.3333, 0.5, 0.1256], ["N", 0.5, 0.8333, 0.1256], ["N", 0.5, 0.3333, 0.1256], ["N", 0.6667, 0.6667, 0.1256], ["N", 0.8333, 1.0, 0.1256], ["N", 0.6667, 0.1667, 0.1256], ["N", 0.8333, 0.5, 0.1256], ["N", 0.0, 0.8333, 0.1256], ["N", 1.0, 0.3333, 0.1256], ["Ga", 0.1667, 0.6667, 0.1677], ["Ga", 0.3333, 1.0, 0.1677], ["Ga", 0.1667, 0.1667, 0.1677], ["Ga", 0.3333, 0.5, 0.1677], ["Ga", 0.5, 0.8333, 0.1677], ["Ga", 0.5, 0.3333, 0.1677], ["Ga", 0.6667, 0.6667, 0.1677], ["Ga", 0.8333, 1.0, 0.1677], ["Ga", 0.6667, 0.1667, 0.1677], ["Ga", 0.8333, 0.5, 0.1677], ["Ga", 0.0, 0.8333, 0.1677], ["Ga", 1.0, 0.3333, 0.1677], ["N", 0.0, 0.5, 0.1815], ["N", 0.1667, 0.8333, 0.1815], ["N", 0.0, 0.0, 0.1815], ["N", 0.1667, 0.3333, 0.1815], ["N", 0.3333, 0.6667, 0.1815], ["N", 0.3333, 0.1667, 0.1815], ["N", 0.5, 0.5, 0.1815], ["N", 0.6667, 0.8333, 0.1815], ["N", 0.5, 0.0, 0.1815], ["N", 0.6667, 0.3333, 0.1815], ["N", 0.8333, 0.6667, 0.1815], ["N", 0.8333, 0.1667, 0.1815], ["Ga", 0.0, 0.5, 0.2236], ["Ga", 0.1667, 0.8333, 0.2236], ["Ga", 0.0, 0.0, 0.2236], ["Ga", 0.1667, 0.3333, 0.2236], ["Ga", 0.3333, 0.6667, 0.2236], ["Ga", 0.3333, 0.1667, 0.2236], ["Ga", 0.5, 0.5, 0.2236], ["Ga", 0.6667, 0.8333, 0.2236], ["Ga", 0.5, 0.0, 0.2236], ["Ga", 0.6667, 0.3333, 0.2236], ["Ga", 0.8333, 0.6667, 0.2236], ["Ga", 0.8333, 0.1667, 0.2236], ["N", 0.1667, 0.6667, 0.2374], ["N", 0.3333, 1.0, 0.2374], ["N", 0.1667, 0.1667, 0.2374], ["N", 0.3333, 0.5, 0.2374], ["N", 0.5, 0.8333, 0.2374], ["N", 0.5, 0.3333, 0.2374], ["N", 0.6667, 0.6667, 0.2374], ["N", 0.8333, 1.0, 0.2374], ["N", 0.6667, 0.1667, 0.2374], ["N", 0.8333, 0.5, 0.2374], ["N", 0.0, 0.8333, 0.2374], ["N", 1.0, 0.3333, 0.2374], ["H", 0.3333, 1.0, 0.2594], ["H", 0.1667, 0.1667, 0.2594], ["H", 0.3333, 0.5, 0.2594], ["H", 0.5, 0.8333, 0.2594], ["H", 0.6667, 0.6667, 0.2594], ["H", 0.6667, 0.1667, 0.2594], ["H", 0.8333, 0.5, 0.2594], ["H", 0.0, 0.8333, 0.2594], ["H", 1.0, 0.3333, 0.2594], ["Ti", 0.7996, 0.9834, 0.6685], ["O", 0.2562, 0.1676, 0.7399], ["O", 0.8096, 0.1837, 0.863], ["O", 0.0932, 0.9347, 0.8466], ["Ti", 0.9487, 0.5966, 0.7844], ["O", 0.0501, 0.678, 0.7481], ["O", 0.0017, 0.9312, 0.7256], ["O", 0.6332, 0.1732, 0.9125], ["O", 0.5421, 0.5174, 0.9624], ["O", 0.0068, 0.8316, 0.9151], ["O", 0.1479, 0.6753, 0.9198], ["Al", 0.1589, 0.1511, 0.6544], ["O", 0.7679, 0.2369, 0.6952], ["O", 0.7382, 0.8595, 0.7551], ["Ti", 0.9681, 0.2375, 0.8832], ["O", 0.7038, 0.849, 0.9121], ["Al", 0.6689, 0.6784, 0.6631], ["O", 0.9743, 0.5219, 0.6446], ["Ti", 0.9086, 0.235, 0.7178], ["O", 0.4586, 0.9984, 0.9614], ["O", 0.7637, 0.6584, 0.7415], ["O", 0.3017, 0.5848, 0.8223], ["O", 0.5027, 0.1433, 0.7396], ["Al", 0.7242, 0.6958, 0.779], ["O", 0.5271, 0.9137, 0.7445], ["Ti", 0.5228, 0.4796, 0.925], ["O", 0.9473, 0.1162, 0.6949], ["O", 0.0164, 0.6929, 0.6957], ["O", 0.928, 0.0941, 0.9067], ["O", 0.1505, 0.8288, 0.9605], ["Ti", 0.7106, 0.7537, 0.879], ["O", 0.304, 0.4828, 0.695], ["Ti", 0.4862, 0.0049, 0.813], ["O", 0.8122, 0.833, 0.8058], ["Ti", 0.2075, 0.3784, 0.8385], ["Ti", 0.5946, 0.0474, 0.7203], ["O", 0.9512, 0.3522, 0.91], ["O", 0.8468, 0.4425, 0.7575], ["O", 0.6659, 0.3448, 0.8644], ["Ti", 0.3144, 0.838, 0.9359], ["O", 0.8046, 0.6482, 0.6465], ["O", 0.6647, 0.3023, 0.6428], ["O", 0.952, 0.55, 0.8679], ["Ti", 0.9762, 0.6817, 0.9362], ["O", 0.5705, 0.7164, 0.8557], ["O", 0.4918, 0.0845, 0.6878], ["Ti", 0.5453, 0.2364, 0.774], ["O", 0.8538, 0.0895, 0.793], ["O", 0.3966, 0.1201, 0.7972], ["O", 0.9919, 0.028, 0.6428], ["Ti", 0.1067, 0.8395, 0.7233], ["O", 0.2237, 0.7081, 0.8611], ["Al", 0.097, 0.1256, 0.7196], ["O", 0.3702, 0.7185, 0.9606], ["O", 0.7915, 0.6556, 0.8554], ["Ti", 0.1512, 0.0036, 0.9356], ["O", 0.4666, 0.2975, 0.9185], ["Ti", 0.2032, 0.9607, 0.7906], ["Ti", 0.6585, 0.1621, 0.6628], ["Ti", 0.3652, 0.152, 0.7155], ["O", 0.1346, 0.4284, 0.8704], ["O", 0.8613, 0.677, 0.9632], ["O", 0.2417, 0.9623, 0.6968], ["O", 0.9564, 0.4671, 0.9628], ["Ti", 0.8312, 0.3371, 0.9388], ["O", 0.782, 0.4866, 0.6986], ["Ti", 0.1109, 0.578, 0.8843], ["O", 0.6884, 0.827, 0.6418], ["O", 0.7608, 0.1275, 0.7428], ["O", 0.5104, 0.5404, 0.6442], ["O", 0.673, 0.5858, 0.9013], ["Ti", 0.9374, 0.5233, 0.7249], ["O", 0.7862, 0.8238, 0.6884], ["Ti", 0.6491, 0.1771, 0.8728], ["O", 0.0183, 0.4228, 0.7159], ["Ti", 0.0332, 0.1661, 0.784], ["O", 0.6504, 0.2915, 0.9605], ["O", 0.3226, 0.9948, 0.9188], ["O", 0.2307, 0.3232, 0.6416], ["O", 0.125, 0.3253, 0.8042], ["O", 0.1687, 0.1011, 0.9051], ["O", 0.2263, 0.9278, 0.754], ["Al", 0.8319, 0.0013, 0.9391], ["O", 0.5816, 0.5779, 0.695], ["Al", 0.218, 0.687, 0.8235], ["O", 0.0864, 0.1917, 0.8571], ["O", 0.4761, 0.3275, 0.7002], ["Al", 0.813, 0.8228, 0.7255], ["O", 0.5511, 0.6146, 0.7908], ["O", 0.5637, 0.8967, 0.8036], ["O", 0.4481, 0.8399, 0.9124], ["Ti", 0.9114, 0.7924, 0.8279], ["O", 0.2108, 0.8263, 0.6423], ["O", 0.0334, 0.2028, 0.7446], ["Ti", 0.3837, 0.4185, 0.6772], ["O", 0.6758, 0.8719, 0.9617], ["O", 0.5124, 0.0459, 0.8506], ["Al", 0.8982, 0.5857, 0.6676], ["Ti", 0.0483, 0.0202, 0.8729], ["O", 0.299, 0.8595, 0.8091], ["O", 0.4947, 0.0091, 0.6397], ["Ti", 0.635, 0.4837, 0.7199], ["Ti", 0.4762, 0.6052, 0.8245], ["O", 0.2902, 0.1091, 0.6413], ["O", 0.6561, 0.9773, 0.6875], ["O", 0.7894, 0.122, 0.6422], ["O", 0.1116, 0.0609, 0.7915], ["O", 0.833, 0.1617, 0.9569], ["Ti", 0.3329, 0.9825, 0.6598], ["O", 0.7985, 0.6022, 0.7991], ["O", 0.8377, 0.5032, 0.9186], ["O", 0.5717, 0.3961, 0.7555], ["O", 0.2151, 0.1889, 0.6895], ["O", 0.0401, 0.7942, 0.7984], ["Ti", 0.4834, 0.1568, 0.9361], ["Ti", 0.7815, 0.5145, 0.8793], ["O", 0.6354, 0.153, 0.7904], ["O", 0.9878, 0.0054, 0.9579], ["O", 0.3866, 0.4219, 0.838], ["O", 0.8632, 0.9033, 0.8624], ["Ti", 0.5224, 0.757, 0.9326], ["Ti", 0.6893, 0.9789, 0.7739], ["O", 0.3012, 0.1357, 0.9608], ["O", 0.0547, 0.5688, 0.8085], ["O", 0.4396, 0.5827, 0.9165]]}, "structure_after_r2scan": {"lattice_angstrom": [[9.567, 5.524, 0.0], [-9.567, 5.524, 0.0], [0.0, 0.0, 46.455]], "sites_fractional": [["Ga", 0.9944, 0.4999, 0.6076], ["Ga", 0.1694, 0.8316, 0.6044], ["Ga", 0.9965, 0.9993, 0.604], ["Ga", 0.1731, 0.3343, 0.6048], ["Ga", 0.3321, 0.6665, 0.5975], ["Ga", 0.3313, 0.1622, 0.6021], ["Ga", 0.5014, 0.5035, 0.6059], ["Ga", 0.6697, 0.8325, 0.6033], ["Ga", 0.5016, 0.0019, 0.6011], ["Ga", 0.6663, 0.3315, 0.604], ["Ga", 0.8304, 0.6628, 0.6061], ["Ga", 0.8319, 0.1635, 0.6036], ["N", 0.1632, 0.6626, 0.5902], ["N", 0.3325, 0.9974, 0.5884], ["N", 0.1652, 0.1645, 0.5893], ["N", 0.3356, 0.5017, 0.5899], ["N", 0.5015, 0.8325, 0.5901], ["N", 0.498, 0.3339, 0.5915], ["N", 0.6681, 0.6655, 0.59], ["N", 0.8327, 0.999, 0.589], ["N", 0.6688, 0.1675, 0.5887], ["N", 0.8309, 0.4993, 0.5904], ["N", 0.9999, 0.8309, 0.5922], ["N", 0.0028, 0.3351, 0.5929], ["Ga", 0.1641, 0.6658, 0.5478], ["Ga", 0.3327, 0.9997, 0.5473], ["Ga", 0.166, 0.1661, 0.548], ["Ga", 0.3339, 0.4985, 0.5476], ["Ga", 0.5019, 0.8344, 0.5473], ["Ga", 0.5003, 0.3339, 0.5488], ["Ga", 0.6674, 0.6661, 0.5485], ["Ga", 0.8337, 0.0003, 0.5478], ["Ga", 0.6677, 0.1678, 0.5475], ["Ga", 0.833, 0.5003, 0.5488], ["Ga", 0.9993, 0.8327, 0.5492], ["Ga", 0.0005, 0.3342, 0.5496], ["N", 0.0, 0.5, 0.5343], ["N", 0.1667, 0.8333, 0.5343], ["N", 0.0, 0.0, 0.5343], ["N", 0.1667, 0.3333, 0.5343], ["N", 0.3333, 0.6667, 0.5343], ["N", 0.3333, 0.1667, 0.5343], ["N", 0.5, 0.5, 0.5343], ["N", 0.6667, 0.8333, 0.5343], ["N", 0.5, 0.0, 0.5343], ["N", 0.6667, 0.3333, 0.5343], ["N", 0.8333, 0.6667, 0.5343], ["N", 0.8333, 0.1667, 0.5343], ["Ga", 0.0, 0.5, 0.4922], ["Ga", 0.1667, 0.8333, 0.4922], ["Ga", 0.0, 0.0, 0.4922], ["Ga", 0.1667, 0.3333, 0.4922], ["Ga", 0.3333, 0.6667, 0.4922], ["Ga", 0.3333, 0.1667, 0.4922], ["Ga", 0.5, 0.5, 0.4922], ["Ga", 0.6667, 0.8333, 0.4922], ["Ga", 0.5, 0.0, 0.4922], ["Ga", 0.6667, 0.3333, 0.4922], ["Ga", 0.8333, 0.6667, 0.4922], ["Ga", 0.8333, 0.1667, 0.4922], ["N", 0.1667, 0.6667, 0.4784], ["N", 0.3333, 1.0, 0.4784], ["N", 0.1667, 0.1667, 0.4784], ["N", 0.3333, 0.5, 0.4784], ["N", 0.5, 0.8333, 0.4784], ["N", 0.5, 0.3333, 0.4784], ["N", 0.6667, 0.6667, 0.4784], ["N", 0.8333, 1.0, 0.4784], ["N", 0.6667, 0.1667, 0.4784], ["N", 0.8333, 0.5, 0.4784], ["N", 0.0, 0.8333, 0.4784], ["N", 1.0, 0.3333, 0.4784], ["Ga", 0.1667, 0.6667, 0.4363], ["Ga", 0.3333, 1.0, 0.4363], ["Ga", 0.1667, 0.1667, 0.4363], ["Ga", 0.3333, 0.5, 0.4363], ["Ga", 0.5, 0.8333, 0.4363], ["Ga", 0.5, 0.3333, 0.4363], ["Ga", 0.6667, 0.6667, 0.4363], ["Ga", 0.8333, 1.0, 0.4363], ["Ga", 0.6667, 0.1667, 0.4363], ["Ga", 0.8333, 0.5, 0.4363], ["Ga", 0.0, 0.8333, 0.4363], ["Ga", 1.0, 0.3333, 0.4363], ["N", 0.0, 0.5, 0.4225], ["N", 0.1667, 0.8333, 0.4225], ["N", 0.0, 0.0, 0.4225], ["N", 0.1667, 0.3333, 0.4225], ["N", 0.3333, 0.6667, 0.4225], ["N", 0.3333, 0.1667, 0.4225], ["N", 0.5, 0.5, 0.4225], ["N", 0.6667, 0.8333, 0.4225], ["N", 0.5, 0.0, 0.4225], ["N", 0.6667, 0.3333, 0.4225], ["N", 0.8333, 0.6667, 0.4225], ["N", 0.8333, 0.1667, 0.4225], ["Ga", 0.0, 0.5, 0.3803], ["Ga", 0.1667, 0.8333, 0.3803], ["Ga", 0.0, 0.0, 0.3803], ["Ga", 0.1667, 0.3333, 0.3803], ["Ga", 0.3333, 0.6667, 0.3803], ["Ga", 0.3333, 0.1667, 0.3803], ["Ga", 0.5, 0.5, 0.3803], ["Ga", 0.6667, 0.8333, 0.3803], ["Ga", 0.5, 0.0, 0.3803], ["Ga", 0.6667, 0.3333, 0.3803], ["Ga", 0.8333, 0.6667, 0.3803], ["Ga", 0.8333, 0.1667, 0.3803], ["N", 0.1667, 0.6667, 0.3666], ["N", 0.3333, 1.0, 0.3666], ["N", 0.1667, 0.1667, 0.3666], ["N", 0.3333, 0.5, 0.3666], ["N", 0.5, 0.8333, 0.3666], ["N", 0.5, 0.3333, 0.3666], ["N", 0.6667, 0.6667, 0.3666], ["N", 0.8333, 1.0, 0.3666], ["N", 0.6667, 0.1667, 0.3666], ["N", 0.8333, 0.5, 0.3666], ["N", 0.0, 0.8333, 0.3666], ["N", 1.0, 0.3333, 0.3666], ["H", 0.3333, 1.0, 0.3446], ["H", 0.1667, 0.1667, 0.3446], ["H", 0.3333, 0.5, 0.3446], ["H", 0.5, 0.8333, 0.3446], ["H", 0.6667, 0.6667, 0.3446], ["H", 0.6667, 0.1667, 0.3446], ["H", 0.8333, 0.5, 0.3446], ["H", 0.0, 0.8333, 0.3446], ["H", 1.0, 0.3333, 0.3446], ["Ga", 0.9959, 0.5003, 0.0011], ["Ga", 0.1665, 0.8358, 0.0009], ["Ga", 0.9978, 0.9992, 0.9977], ["Ga", 0.1669, 0.3345, 0.0063], ["Ga", 0.3395, 0.6756, 0.9988], ["Ga", 0.3313, 0.1631, 0.999], ["Ga", 0.5075, 0.5027, 0.0002], ["Ga", 0.6692, 0.8396, 0.0003], ["Ga", 0.4994, 0.0015, 0.9999], ["Ga", 0.6651, 0.3311, 0.9995], ["Ga", 0.8338, 0.6687, 0.0016], ["Ga", 0.8311, 0.1643, 0.9973], ["N", 0.1675, 0.666, 0.0131], ["N", 0.3326, 0.0003, 0.0148], ["N", 0.1655, 0.1663, 0.0132], ["N", 0.3366, 0.5039, 0.0121], ["N", 0.5024, 0.8373, 0.0146], ["N", 0.4976, 0.3311, 0.0133], ["N", 0.6684, 0.6722, 0.0144], ["N", 0.8379, 0.005, 0.0136], ["N", 0.6688, 0.166, 0.0136], ["N", 0.8288, 0.4983, 0.0148], ["N", 0.0018, 0.8384, 0.0144], ["N", 0.9984, 0.3327, 0.0134], ["Ga", 0.1672, 0.667, 0.0554], ["Ga", 0.3337, 1.0, 0.056], ["Ga", 0.1663, 0.1641, 0.0559], ["Ga", 0.3357, 0.5026, 0.0559], ["Ga", 0.5009, 0.8348, 0.0559], ["Ga", 0.4999, 0.3324, 0.0554], ["Ga", 0.6676, 0.6683, 0.0559], ["Ga", 0.8343, 0.0011, 0.0553], ["Ga", 0.6669, 0.1661, 0.0553], ["Ga", 0.8318, 0.4994, 0.0561], ["Ga", 0.0005, 0.8346, 0.0558], ["Ga", 0.9974, 0.3324, 0.0561], ["N", 0.0, 0.5, 0.0697], ["N", 0.1667, 0.8333, 0.0697], ["N", 0.0, 0.0, 0.0697], ["N", 0.1667, 0.3333, 0.0697], ["N", 0.3333, 0.6667, 0.0697], ["N", 0.3333, 0.1667, 0.0697], ["N", 0.5, 0.5, 0.0697], ["N", 0.6667, 0.8333, 0.0697], ["N", 0.5, 0.0, 0.0697], ["N", 0.6667, 0.3333, 0.0697], ["N", 0.8333, 0.6667, 0.0697], ["N", 0.8333, 0.1667, 0.0697], ["Ga", 0.0, 0.5, 0.1118], ["Ga", 0.1667, 0.8333, 0.1118], ["Ga", 0.0, 0.0, 0.1118], ["Ga", 0.1667, 0.3333, 0.1118], ["Ga", 0.3333, 0.6667, 0.1118], ["Ga", 0.3333, 0.1667, 0.1118], ["Ga", 0.5, 0.5, 0.1118], ["Ga", 0.6667, 0.8333, 0.1118], ["Ga", 0.5, 0.0, 0.1118], ["Ga", 0.6667, 0.3333, 0.1118], ["Ga", 0.8333, 0.6667, 0.1118], ["Ga", 0.8333, 0.1667, 0.1118], ["N", 0.1667, 0.6667, 0.1256], ["N", 0.3333, 1.0, 0.1256], ["N", 0.1667, 0.1667, 0.1256], ["N", 0.3333, 0.5, 0.1256], ["N", 0.5, 0.8333, 0.1256], ["N", 0.5, 0.3333, 0.1256], ["N", 0.6667, 0.6667, 0.1256], ["N", 0.8333, 1.0, 0.1256], ["N", 0.6667, 0.1667, 0.1256], ["N", 0.8333, 0.5, 0.1256], ["N", 0.0, 0.8333, 0.1256], ["N", 1.0, 0.3333, 0.1256], ["Ga", 0.1667, 0.6667, 0.1677], ["Ga", 0.3333, 1.0, 0.1677], ["Ga", 0.1667, 0.1667, 0.1677], ["Ga", 0.3333, 0.5, 0.1677], ["Ga", 0.5, 0.8333, 0.1677], ["Ga", 0.5, 0.3333, 0.1677], ["Ga", 0.6667, 0.6667, 0.1677], ["Ga", 0.8333, 1.0, 0.1677], ["Ga", 0.6667, 0.1667, 0.1677], ["Ga", 0.8333, 0.5, 0.1677], ["Ga", 0.0, 0.8333, 0.1677], ["Ga", 1.0, 0.3333, 0.1677], ["N", 0.0, 0.5, 0.1815], ["N", 0.1667, 0.8333, 0.1815], ["N", 0.0, 0.0, 0.1815], ["N", 0.1667, 0.3333, 0.1815], ["N", 0.3333, 0.6667, 0.1815], ["N", 0.3333, 0.1667, 0.1815], ["N", 0.5, 0.5, 0.1815], ["N", 0.6667, 0.8333, 0.1815], ["N", 0.5, 0.0, 0.1815], ["N", 0.6667, 0.3333, 0.1815], ["N", 0.8333, 0.6667, 0.1815], ["N", 0.8333, 0.1667, 0.1815], ["Ga", 0.0, 0.5, 0.2236], ["Ga", 0.1667, 0.8333, 0.2236], ["Ga", 0.0, 0.0, 0.2236], ["Ga", 0.1667, 0.3333, 0.2236], ["Ga", 0.3333, 0.6667, 0.2236], ["Ga", 0.3333, 0.1667, 0.2236], ["Ga", 0.5, 0.5, 0.2236], ["Ga", 0.6667, 0.8333, 0.2236], ["Ga", 0.5, 0.0, 0.2236], ["Ga", 0.6667, 0.3333, 0.2236], ["Ga", 0.8333, 0.6667, 0.2236], ["Ga", 0.8333, 0.1667, 0.2236], ["N", 0.1667, 0.6667, 0.2374], ["N", 0.3333, 1.0, 0.2374], ["N", 0.1667, 0.1667, 0.2374], ["N", 0.3333, 0.5, 0.2374], ["N", 0.5, 0.8333, 0.2374], ["N", 0.5, 0.3333, 0.2374], ["N", 0.6667, 0.6667, 0.2374], ["N", 0.8333, 1.0, 0.2374], ["N", 0.6667, 0.1667, 0.2374], ["N", 0.8333, 0.5, 0.2374], ["N", 0.0, 0.8333, 0.2374], ["N", 1.0, 0.3333, 0.2374], ["H", 0.3333, 1.0, 0.2594], ["H", 0.1667, 0.1667, 0.2594], ["H", 0.3333, 0.5, 0.2594], ["H", 0.5, 0.8333, 0.2594], ["H", 0.6667, 0.6667, 0.2594], ["H", 0.6667, 0.1667, 0.2594], ["H", 0.8333, 0.5, 0.2594], ["H", 0.0, 0.8333, 0.2594], ["H", 1.0, 0.3333, 0.2594], ["Ti", 0.8071, 0.9912, 0.6688], ["O", 0.2699, 0.1874, 0.7397], ["O", 0.8279, 0.2031, 0.863], ["O", 0.127, 0.9654, 0.8396], ["Ti", 0.9605, 0.6132, 0.7844], ["O", 0.0653, 0.6921, 0.7484], ["O", 0.0148, 0.9471, 0.7259], ["O", 0.6456, 0.1854, 0.9125], ["O", 0.5512, 0.5224, 0.9623], ["O", 0.0173, 0.8241, 0.9169], ["O", 0.1614, 0.6782, 0.9209], ["Al", 0.1656, 0.1583, 0.6548], ["O", 0.7756, 0.2464, 0.6946], ["O", 0.7562, 0.8776, 0.7556], ["Ti", 0.9858, 0.2548, 0.8837], ["O", 0.7257, 0.8652, 0.9122], ["Al", 0.6766, 0.6862, 0.6634], ["O", 0.9802, 0.5299, 0.6449], ["Ti", 0.9187, 0.2477, 0.7169], ["O", 0.4685, 0.0038, 0.9613], ["O", 0.777, 0.6733, 0.7416], ["O", 0.3197, 0.6145, 0.8232], ["O", 0.5163, 0.1564, 0.7399], ["Al", 0.7394, 0.7171, 0.7788], ["O", 0.5406, 0.9261, 0.7462], ["Ti", 0.5409, 0.4902, 0.9247], ["O", 0.9567, 0.1266, 0.6946], ["O", 0.024, 0.7069, 0.6961], ["O", 0.9442, 0.1159, 0.9076], ["O", 0.1609, 0.8298, 0.9612], ["Ti", 0.7389, 0.773, 0.8792], ["O", 0.3123, 0.496, 0.6942], ["Ti", 0.5008, 0.0184, 0.8131], ["O", 0.8266, 0.853, 0.8065], ["Ti", 0.231, 0.4109, 0.8379], ["Ti", 0.6048, 0.0561, 0.7211], ["O", 0.9646, 0.3642, 0.9111], ["O", 0.8568, 0.4579, 0.7579], ["O", 0.6777, 0.359, 0.8641], ["Ti", 0.3264, 0.8414, 0.9365], ["O", 0.8113, 0.6556, 0.6467], ["O", 0.6665, 0.307, 0.6428], ["O", 0.9638, 0.5516, 0.8689], ["Ti", 0.982, 0.6734, 0.9383], ["O", 0.6019, 0.744, 0.856], ["O", 0.4996, 0.0907, 0.6882], ["Ti", 0.562, 0.2514, 0.7741], ["O", 0.873, 0.1127, 0.7931], ["O", 0.4138, 0.1397, 0.797], ["O", 0.9989, 0.0345, 0.643], ["Ti", 0.119, 0.8539, 0.7244], ["O", 0.2329, 0.7338, 0.8614], ["Al", 0.109, 0.1403, 0.7197], ["O", 0.3821, 0.7224, 0.9604], ["O", 0.8192, 0.6761, 0.8555], ["Ti", 0.1543, 0.997, 0.9342], ["O", 0.4762, 0.3064, 0.9182], ["Ti", 0.2156, 0.9826, 0.7917], ["Ti", 0.6631, 0.1684, 0.663], ["Ti", 0.3773, 0.1646, 0.7162], ["O", 0.1558, 0.45, 0.8713], ["O", 0.8659, 0.6783, 0.9636], ["O", 0.2504, 0.975, 0.6972], ["O", 0.9621, 0.4788, 0.9624], ["Ti", 0.8363, 0.3404, 0.9383], ["O", 0.7915, 0.4989, 0.6987], ["Ti", 0.1296, 0.5962, 0.8844], ["O", 0.6932, 0.8327, 0.6422], ["O", 0.7737, 0.1401, 0.7425], ["O", 0.5179, 0.5457, 0.6443], ["O", 0.6914, 0.6019, 0.9007], ["Ti", 0.9489, 0.5388, 0.7252], ["O", 0.7974, 0.8333, 0.6884], ["Ti", 0.6659, 0.1935, 0.8728], ["O", 0.0265, 0.4364, 0.7153], ["Ti", 0.0524, 0.1948, 0.7834], ["O", 0.6542, 0.2953, 0.9606], ["O", 0.3306, 0.997, 0.919], ["O", 0.2353, 0.3285, 0.6413], ["O", 0.1497, 0.3547, 0.8033], ["O", 0.1736, 0.0929, 0.9028], ["O", 0.2388, 0.9482, 0.7544], ["Al", 0.845, 0.0114, 0.9387], ["O", 0.5887, 0.5888, 0.6953], ["Al", 0.2291, 0.7093, 0.8241], ["O", 0.1106, 0.2197, 0.8557], ["O", 0.4883, 0.3389, 0.7003], ["Al", 0.8268, 0.8377, 0.7255], ["O", 0.5663, 0.638, 0.7905], ["O", 0.5793, 0.909, 0.8049], ["O", 0.4629, 0.8487, 0.9127], ["Ti", 0.9301, 0.8115, 0.8267], ["O", 0.2131, 0.8334, 0.6427], ["O", 0.0479, 0.2236, 0.7437], ["Ti", 0.3913, 0.4276, 0.6775], ["O", 0.6858, 0.8779, 0.9617], ["O", 0.5286, 0.0631, 0.8506], ["Al", 0.9082, 0.5978, 0.6681], ["Ti", 0.0843, 0.0493, 0.8674], ["O", 0.3122, 0.8785, 0.8087], ["O", 0.4983, 0.0127, 0.6401], ["Ti", 0.6454, 0.4966, 0.7202], ["Ti", 0.4984, 0.6413, 0.8243], ["O", 0.2964, 0.1153, 0.6417], ["O", 0.6647, 0.9843, 0.6883], ["O", 0.7936, 0.1269, 0.6423], ["O", 0.127, 0.086, 0.7894], ["O", 0.8406, 0.1684, 0.9571], ["Ti", 0.3378, 0.9876, 0.6605], ["O", 0.8119, 0.6221, 0.7991], ["O", 0.8392, 0.5032, 0.9189], ["O", 0.5826, 0.4092, 0.7556], ["O", 0.2253, 0.2021, 0.6894], ["O", 0.0503, 0.8127, 0.7956], ["Ti", 0.4885, 0.1624, 0.9361], ["Ti", 0.797, 0.5273, 0.8791], ["O", 0.6479, 0.1588, 0.7896], ["O", 0.9958, 0.0074, 0.9574], ["O", 0.411, 0.4583, 0.8381], ["O", 0.8997, 0.9242, 0.8626], ["Ti", 0.5387, 0.7665, 0.9324], ["Ti", 0.7061, 0.997, 0.7751], ["O", 0.3087, 0.1375, 0.96], ["O", 0.0661, 0.589, 0.8095], ["O", 0.4571, 0.5925, 0.916]]}, "definitions": "The barrier for holes is the channel's valence edge less the insulator's, and that for electrons is the insulator's conduction edge less the channel's. By our own rule, the glass's valence edge passes over one filled level for every 20 anions, which in oxides usually puts it 0.2 to 0.7 eV under the highest, and with nitrogen can put it further. Its conduction edge passes over up to as many empty levels that are spread over fewer than ten atoms.", "run_times": ["r²SCAN and HSE06 on the channel's crystal (4 atoms): 11 s on 16 vCPUs (Intel Xeon).", "melt, quench and vibrations of the glass with PET-MAD, 6 runs (116 atoms): 2,775 to 2,867 s each on 4 vCPUs (AMD EPYC).", "r²SCAN relaxation of the glass in the DFT code, 6 runs (116 atoms): 217 to 786 s each on 16 vCPUs (AMD EPYC, Intel Xeon).", "levels of the glass in the DFT code, once with HSE06 and twice with dielectric-dependent PBE0, 6 runs (116 atoms): 371 to 501 s each on 16 vCPUs (AMD EPYC, Intel Xeon).", "melt and quench of the insulator on the channel with PET-MAD, 10 runs (293 atoms): 1,345 to 2,714 s each on 16 vCPUs (AMD EPYC, Intel Xeon).", "r²SCAN relaxation of the stack in the DFT code, 10 runs (383 atoms): 422 to 1,247 s each on 16 vCPUs (AMD EPYC, Intel Xeon)."]}